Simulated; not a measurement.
{"step": "NCCN* → CCN* + N*", "face": "Ru(0001)", "about": "Part of a survey of atoms and small clusters of C, B, Si and P, some with N or O, which a precursor or co-reactant might leave in the thermal atomic layer deposition of Ru on itself. The slab was cut from the crystal at rev-vdW-DF2's lattice (a = 2.711, c = 4.276 Å), and is 6.4 Å thick, with its lowest 50% of atoms held. In rev-vdW-DF2's tests of this slab with Cl, CO and an adatom, a finer k-mesh than the energies' moved an energy of adsorption by up to 0.01 eV (0.5%), a wider cell (where the site was the same) by 0.01 eV (0.6%), and more held layers by 0.07 eV (3.3%), where the percentages are of those energies' mean size.", "method": "Plane-wave PAW DFT in our DFT code. rev-vdW-DF2 made the structures and vibrations, from starts that learned potentials proposed, and r²SCAN+rVV10, optB88-vdW and RPBE are single points on those structures. optB88-vdW is close kin to rev-vdW-DF2, so their agreement shows little, and RPBE has no dispersion, so it binds large fragments too weakly. A star marks what is adsorbed. Each fragment is alone in its cell on a clean face, where a film that grows is crowded and rough. Energies are electronic, with no zero-point energy unless they say so. The slab is Ru64, with its lowest 32 atoms held, in a cell of 1.02 nm² by 22.5 Å, with a dipole correction. Its k-mesh is 2×2 shifted for structures and 3×3 shifted for energies, which are extrapolated from a Gaussian smearing of 0.2 eV. Each energy had a search for lower electronic states. rev-vdW-DF2's also tested for a magnet, and the other methods have spin only where it found one. Wavenumbers are with the slab held still, so by the reduced mass the stretch of a bond to one of its atoms is too low, by up to about half where that atom is much the lighter. Reactants and products are each at their lowest found, and apart, from runs that aren't among those timed here. Atoms count as bonded within 1.22 times the sum of their covalent radii plus 0.1 Å, and hollows of different stacking aren't told apart.", "search": "The learned potential PET-MAD began 18 scans and 40 guesses with the bonds half made, and refined the lowest, which it also tried at 24 other places. Another learned potential climbed from 32 copies of the lowest tops. DFT tried 2 of the lowest paths, and a lower one may exist. Moves between sites and conformers are taken to be faster than the step. One calculator jumped between all these structures, which is the likely cause of any warning on its trajectory's energy.", "known_errors": ["Against 15 barriers of small molecules on Ru, Rh, Ir and NiAl, derived from measurements (three are those of functionals that match molecular beams, one of them RPBE), the mean absolute error was 0.41 eV (46% of the mean size) in rev-vdW-DF2, 0.50 (55%) in r²SCAN+rVV10, 0.35 (39%) in optB88-vdW and 0.16 (18%) in RPBE. On average rev-vdW-DF2 put the 7 from the gas 0.56 eV (77%) too low, the 5 splittings on the surface 0.29 eV (31%) too low and the 3 recombinations 0.28 eV (22%) too high. In rev-vdW-DF2, 29 differences between them of over 0.2 eV (0.87 on average) were 58% off, and 86% had the right sign. So rev-vdW-DF2 missed our pass mark (0.2 eV and 25%, with differences under 50% off and 85% right in sign). RPBE met it. Trends between faces are barely tested. No measured case had a halogen, a precursor or a large ligand, or was on Mo or a silicide.", "No measured case had B, Si, P, a bare cluster or a C–C scission, and the error in an energy of formation grows with each atom.", "A random 162 steps were searched again on PET-MAD alone, about three times as hard and from another seed. In rev-vdW-DF2 its top was over 0.1 eV lower (about 14% of a typical barrier) in 24, and that much higher in 11. Only 10 of the lower ones were converged saddles that lead to the products, and those were at most 0.5 eV lower.", "As a test of the program alone, VASP made r²SCAN+rVV10 single points on the same structures for 1099 steps of smaller fragments without spin. Its barriers differed from our DFT code's by a mean 0.004 eV (0.6% of their mean size), and by at most 0.03."], "outcome": "The top is a saddle that was converged on DFT's forces, with a negative curvature along its mode. DFT relaxations from its two sides gave the structures before and after it. Those could stop at 0.05 eV/Å, so either may be a shelf and no true minimum.", "top_above_the_reactants_eV": {"rev-vdW-DF2": 0.48, "r²SCAN+rVV10": 0.52, "optB88-vdW": 0.48, "RPBE": 0.48, "range": "0.04 eV, 8% of their mean size (0.04 eV without RPBE)"}, "reaction_energy_eV": {"rev-vdW-DF2": -1.41, "r²SCAN+rVV10": -1.53, "optB88-vdW": -1.44, "RPBE": -1.38, "range": "0.15 eV, 10% of their mean size (0.12 eV without RPBE)", "signs": "agree"}, "rates": {"about": "By transition-state theory, at kT/h over the highest in free energy of the top and the two sides, with no tunnelling, diffusion or count of equivalent paths. Where two fragments meet, a constant is per site, and is to be multiplied by both coverages. The adsorbate's atoms vibrate harmonically on a rigid slab, with imaginary modes and those under 50 cm⁻¹ raised to that, which understates the entropy of what is loosely bound.", "°C": [200, 300, 400], "forward": {"rev-vdW-DF2_zero_point_change_to_the_top_eV": -0.05, "rev-vdW-DF2_prefactor_over_the_top_at_300_°C_per_s": "5.4e+12", "log10_rate_constant_per_s": {"rev-vdW-DF2": [8.1, 8.9, 9.5], "r²SCAN+rVV10": [7.7, 8.6, 9.3], "optB88-vdW": [8.1, 8.9, 9.5], "RPBE": [8.0, 8.9, 9.5], "range": [0.4, 0.3, 0.2], "range_without_RPBE": [0.4, 0.3, 0.2]}}, "backward": {"rev-vdW-DF2_zero_point_change_to_the_top_eV": -0.04, "rev-vdW-DF2_prefactor_over_the_top_at_300_°C_per_s": "1.0e+13", "log10_rate_constant_per_s": {"rev-vdW-DF2": [-6.7, -3.2, -0.7], "r²SCAN+rVV10": [-8.4, -4.6, -2.0], "optB88-vdW": [-7.0, -3.4, -1.0], "RPBE": [-6.4, -3.0, -0.6], "range": [2.0, 1.6, 1.4], "range_without_RPBE": [1.7, 1.4, 1.3]}}}, "in_rev-vdW-DF2": {"apart": {"NCCN*": "C to 3 Ru; N to 3 Ru", "CCN*": "C to 3 Ru", "N*": "N to 3 Ru"}, "along_the_path": {"before": {"eV_against_the_top_on_the_structures_mesh": -0.49, "parting_C3–N4_Å": 1.38, "bonded": "C to 3 Ru; N to 3 Ru"}, "top": {"eV_against_the_top_on_the_structures_mesh": 0.0, "parting_C3–N4_Å": 1.83, "bonded": "C to 3 Ru; N to 3 Ru"}, "after": {"eV_against_the_top_on_the_structures_mesh": -0.27, "parting_C3–N4_Å": 2.32, "bonded": "C to 3 Ru; N to 3 Ru"}}, "at_the_top": {"bonds_to_the_slab_Å": {"C3–Ru(s)": [2.01, 2.18, 2.18], "N4–Ru(s)": [1.93, 1.98, 1.98]}, "own_bonds_Å": {"N1–C2": 1.17, "C2–C3": 1.4, "C3–N4": 1.83}, "bader_charge_e": -1.22, "bader_charges_e": {"N1": -1.04, "C2": 0.87, "C3": -0.24, "N4": -0.81}, "work_function_eV": {"clean": 5.3, "with_it": 6.2}, "d_band_centre_of_the_bonded_atoms_when_clean_eV": -1.46, "largest_move_of_a_slab_atom_Å": 0.15, "wavenumbers_cm-1": "417i 61 86 190 278 377 417 454 490 551 1110 2160", "structure_Å": "N1 0.00 0.00 4.05; C2 0.14 -0.08 2.89; C3 0.23 -0.14 1.49; N4 1.78 -1.03 1.15; Ru(s) 0.29 -1.83 0.12; Ru(s) -0.98 0.56 0.05; Ru(s) 1.73 0.66 0.12; Ru(s) 3.17 -1.83 0.07"}}, "run_times": ["a search for a fragment's poses with the learned potential PET-MAD (68 atoms): 353 s on 16 vCPUs (AMD EPYC).", "a search for a step's saddles with the learned potential PET-MAD (68 atoms): 282 s on 16 vCPUs (AMD EPYC).", "rev-vdW-DF2 search for a saddle and its ends in our DFT code, with the learned potential PET-MAD choosing the steps (68 atoms): 313 s on 16 vCPUs (AMD EPYC).", "rev-vdW-DF2 relaxation of a slab in our DFT code (64 atoms): 29 s on 16 vCPUs (AMD EPYC).", "rev-vdW-DF2 single point on a slab in our DFT code, with a search for lower electronic states, 3 runs (64 to 68 atoms): 16 to 310 s each on 16 vCPUs (AMD EPYC, Intel Xeon).", "r²SCAN+rVV10 single point on a slab in our DFT code, with a search for lower electronic states, 2 runs (64 to 68 atoms): 130 to 139 s each on 16 vCPUs (AMD EPYC).", "optB88-vdW single point on a slab in our DFT code, with a search for lower electronic states, 2 runs (64 to 68 atoms): 32 to 73 s each on 16 vCPUs (AMD EPYC, Intel Xeon).", "RPBE single point on a slab in our DFT code, with a search for lower electronic states, 2 runs (64 to 68 atoms): 24 to 114 s each on 16 vCPUs (AMD EPYC, Intel Xeon).", "searches for saddles and their ends with a learned potential, and not DFT (68 atoms): 15 s on one shared H100.", "rev-vdW-DF2 force constants of an adsorbate by finite differences in our DFT code (68 atoms): 278 s on 16 vCPUs (AMD EPYC)."]}